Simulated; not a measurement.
{"formula": "Co2NiZn", "space_group": "P4mm", "property": "electric field gradients and quadrupole couplings", "method": {"name": "r²SCAN", "program": "our DFT code", "known_error": "In our tests on 74 crystals, none a known magnet or with a U, 83 quadrupole couplings lay typically 10% from the measured ones, but small ones can be far off, and in four salts with nearly degenerate d orbitals Fe's Mössbauer splittings were mostly 1.6 to 3 times too large."}, "notes": ["The gradients are for atoms at rest. Vzz is the tensor's principal value of largest size. A coupling is the size of eQVzz/h, for the isotope's tabulated quadrupole moment Q (Stone, IAEA, INDC(NDS)-0833, 2021). A site's number counts its element's sites in the structure's order.", "The gradient at Ni is less sure than the known error says. In our repeats of gradients over 0.3 × 10²¹ V/m² that passed our other checks, our DFT code's and VASP's sizes differed by over a quarter at 17 of 48 sites of Ni and 12 of 44 of Ir, against 4% of all others.", "The gradients are those of the magnetic state, whose order, uneven filling of the orbitals or slight distortion can give a site a gradient or an asymmetry that the structure's symmetry forbids. Where it makes a site's atoms differ, the largest is given. An NQR line leaves out the hyperfine field of that order, which would split it.", "The remaining notes are on the crystal's structure and ground state.", "r²SCAN puts the magnetic metals Cr, Fe and Co too low in energy beside many of their compounds, so one that has been made can seem unstable, most of all where that element is among its competing phases.", "r²SCAN can give a metal moments that are too large, or that the real one lacks, and can choose the wrong order."], "caution": "Some of these results are doubtful; see the notes after them.", "structure": {"cell": {"a": 2.543, "c": 6.976}, "sites": [["Co", "1a", 0, 0, 0], ["Co", "1b", 0.5, 0.5, 0.237], ["Ni", "1a", 0, 0, 0.4767], ["Zn", "1b", 0.5, 0.5, 0.7312]], "relaxed_in": "r²SCAN", "starting_structure": "a calculated one from the Alexandria database"}, "values": {"sites": {"Co1": {"Vzz_1e21_V_per_m2": 0.95, "asymmetry": 0.0, "Vzz_axis": "along c", "isotope": "59Co", "quadrupole_coupling_size_MHz": 9.61, "highest_NQR_line_MHz": 2.06}, "Co2": {"Vzz_1e21_V_per_m2": 1.58, "asymmetry": 0.0, "Vzz_axis": "along c", "isotope": "59Co", "quadrupole_coupling_size_MHz": 16.0, "highest_NQR_line_MHz": 3.44}, "Ni": {"Vzz_1e21_V_per_m2": -0.09, "asymmetry": 0.0, "isotope": "61Ni", "quadrupole_coupling_size_MHz": 0.341, "highest_NQR_line_MHz": 0.171}, "Zn": {"Vzz_1e21_V_per_m2": -1.83, "asymmetry": 0.0, "isotope": "67Zn", "quadrupole_coupling_size_MHz": 5.39, "highest_NQR_line_MHz": 1.62}}}, "ground_state": {"method": "r²SCAN", "program": "our DFT code", "energy_above_hull_meV_per_atom": 88, "magnetic_order": "antiferromagnetic"}, "notes_on_the_results": {"notes": ["By Löwdin's projections, Co1's d orbitals hold 7.84 electrons, and dxy + dx²−y² − (dxz + dyz)/2 − dz² is −0.05, with z along the axis of Vzz; Co2's d orbitals hold 7.73 electrons, and dxy + dx²−y² − (dxz + dyz)/2 − dz² is +0.08, with z along the axis of Vzz. These counts move charge from anions to cations, so they compare only between sites with like neighbours, and to about 0.03 electron. A positive imbalance makes Vzz more positive, but uneven p orbitals, which aren't counted, often outweigh it.", "At Ni and Zn, a coarser mesh of k-points may change the gradient by up to a quarter, or by 0.04 × 10²¹ V/m² where it is small."]}, "run_times": {"this_property": ["Our DFT code, r²SCAN single point with electric field gradients, 2 runs (8 atoms, spin-polarised): 33 s (1,944 k-points) and 47 s (4,096 k-points) on 16 vCPUs (AMD EPYC).", "Our DFT code, r²SCAN single point (8 atoms, 2,352 k-points, spin-polarised): 28 s on 16 vCPUs (AMD EPYC).", "Together these used 29 vCPU-minutes."]}}